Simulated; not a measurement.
{"formula": "HfZrTiNi2Pd2As4", "space_group": "Pm", "property": "relaxed structure and formation energy", "method": {"name": "r²SCAN", "program": "dft", "known_error": "On compounds other than oxides and halides in our tests, it missed measured formation enthalpies by 0.06 eV per atom and volumes by 1.6% on average. Its competing phases and elements may have used any of our builds. Put on one zero, their energies agreed within 0.13 meV per atom in nine of ten, but about one magnetic run in fifty ended in another state."}, "notes": ["A learned potential took the relaxation's first steps, and DFT finished it. No distortion of lower symmetry was looked for, except any that an order of spins or orbitals brings, so the crystal may be unstable against one.", "The values with spin–orbit coupling rest on a further run, with no atom moved. All the others leave it out.", "The hull is built from a list of measured and predicted phases of these elements, in the same method. Most of those were relaxed by a learned potential and then loosely by DFT, which in a few left the potential's cell as it was.", "In our tests the cohesive energies of 22 transition metals missed by 0.4 eV per atom on average, and a compound carries its elements' errors in proportion.", "The states at the Fermi level are averaged over about 0.1 eV.", "A label such as Ni1 counts that element's sites, in the structure's order.", "The formation energy is relative to hcp Hf, ω-Zr (lower in r²SCAN than its usual form), ω-Ti (lower in r²SCAN than its usual form), ferromagnetic fcc Ni, fcc Pd (ferromagnetic in r²SCAN, unlike the real metal; the moments lower that metal by about 10 meV per Pd atom) and black As (not its usual form).", "Our list of phases has no other structure of this formula, so none was compared."], "values": {"formation_energy_eV_per_atom": -0.826, "energy_above_hull_meV_per_atom": 16, "cohesive_energy_eV_per_atom": 4.98, "band_gap_eV": 0.0, "states_at_fermi_level_per_eV_per_atom": 0.18, "unenhanced_sommerfeld_coefficient_mJ_per_K2_per_mol_of_atoms": 0.42, "density_g_per_cm3": 8.6, "volume_Å3_per_atom": 16.63, "magnetic_order": "none", "formation_energy_with_spin_orbit_eV_per_atom": -0.825, "band_gap_with_spin_orbit_eV": 0.0, "states_at_fermi_level_with_spin_orbit_per_eV_per_atom": 0.18, "dimensions_of_bonding": 3, "is_polar": true, "nearest_neighbours_Å": {"Ni–As": 2.35, "Pd–As": 2.47, "Zr–As": 2.6, "Ti–As": 2.64, "Hf–As": 2.68}, "neighbours": {"Hf": "5 As (2 at 2.68, 1 at 2.76 and 2 at 2.81 Å), 3 Ni (1 at 2.75 and 2 at 2.84 Å), 3 Pd (2 at 2.98 and 1 at 3.08 Å) and 2 Ti at 3.44 Å [1 more As at 3.44 Å]", "Zr": "5 As (1 at 2.60, 2 at 2.72 and 2 at 2.79 Å), 3 Pd (1 at 2.93 and 2 at 2.97 Å), 3 Ni (1 at 3.11 and 2 at 3.14 Å) and 2 Ti at 3.33 and 3.47 Å", "Ti": "5 As (2 at 2.64, 1 at 2.78 and 2 at 2.80 Å), 3 Ni (1 at 2.71 and 2 at 2.84 Å), 3 Pd (2 at 2.90 and 1 at 3.19 Å), 2 Zr at 3.33 and 3.47 Å and 2 Hf at 3.44 Å [1 more As at 3.58 Å]", "Ni1": "4 As (1 at 2.35, 1 at 2.37 and 2 at 2.42 Å), 2 Ni at 2.61 Å, 1 Hf at 2.75 Å, 2 Ti at 2.84 Å and 2 Zr at 3.14 Å [NiAs₄ tetrahedron, angles 102 to 114°]", "Ni2": "4 As (2 at 2.35, 1 at 2.42 and 1 at 2.44 Å), 2 Ni at 2.61 Å, 1 Ti at 2.71 Å, 2 Hf at 2.84 Å and 1 Zr at 3.11 Å [NiAs₄ tetrahedron, angles 102 to 114°]", "Pd1": "4 As (2 at 2.50, 1 at 2.56 and 1 at 2.83 Å), 2 Pd at 2.90 Å, 2 Ti at 2.90 Å, 2 Zr at 2.97 Å and 1 Hf at 3.08 Å", "Pd2": "4 As (1 at 2.47, 2 at 2.56 and 1 at 2.66 Å), 2 Pd at 2.90 Å, 1 Zr at 2.93 Å, 2 Hf at 2.98 Å and 1 Ti at 3.19 Å [PdAs₄ tetrahedron, angles 92 to 119°]", "As1": "1 Ni at 2.35 Å, 3 Pd (2 at 2.56 and 1 at 2.83 Å), 2 Ti at 2.64 Å, 1 Hf at 2.76 Å and 2 Zr at 2.79 Å", "As2": "3 Ni (2 at 2.35 and 1 at 2.37 Å), 1 Pd at 2.56 Å, 2 Zr at 2.72 Å and 2 Ti at 2.80 Å", "As3": "3 Ni (2 at 2.42 and 1 at 2.44 Å), 1 Pd at 2.47 Å, 1 Zr at 2.60 Å and 2 Hf at 2.81 Å", "As4": "1 Ni at 2.42 Å, 3 Pd (2 at 2.50 and 1 at 2.66 Å), 2 Hf at 2.68 Å and 1 Ti at 2.78 Å"}, "shortest_distances_of_other_pairs_Å": {"Hf–Hf": 3.83, "Zr–Zr": 3.83, "Ti–Ti": 3.83}, "lowest_mixture_of_other_formulas": [{"formula": "Ti3Ni4As4", "space_group": "Pm", "share_of_atoms": 0.333, "formation_energy_eV_per_atom": -0.76, "structure_is_from": "OQMD"}, {"formula": "Hf3Pd4As4", "space_group": "Pm", "share_of_atoms": 0.323, "formation_energy_eV_per_atom": -0.847, "structure_is_from": "OQMD"}, {"formula": "Zr2Ni3As3", "space_group": "Pnma", "share_of_atoms": 0.162, "formation_energy_eV_per_atom": -0.861, "structure_is_from": "OQMD"}, {"formula": "Zr3Pd4As4", "space_group": "Pm", "share_of_atoms": 0.153, "formation_energy_eV_per_atom": -0.934, "structure_is_from": "OQMD"}, {"formula": "ZrAs", "space_group": "P6_3/mmc", "share_of_atoms": 0.017, "formation_energy_eV_per_atom": -1.332, "structure_is_from": "the Materials Project"}, {"formula": "HfPd3", "space_group": "P6_3/mmc", "share_of_atoms": 0.011, "formation_energy_eV_per_atom": -0.881, "structure_is_from": "the Materials Project"}], "energy_above_that_mixture_meV_per_atom": 16}, "structure": {"cell": {"a": 6.522, "b": 3.825, "c": 7.334, "beta": 91.05}, "sites": [["Hf", "1a", 0, 0, 0], ["Zr", "1b", 0.445, 0.5, 0.5144], ["Ti", "1b", 0.9316, 0.5, 0.3833], ["Ni", "1a", 0.0906, 0, 0.6354], ["Ni", "1b", 0.8506, 0.5, 0.7449], ["Pd", "1a", 0.6276, 0, 0.2533], ["Pd", "1b", 0.3229, 0.5, 0.1283], ["As", "1a", 0.2045, 0, 0.3331], ["As", "1a", 0.7288, 0, 0.5928], ["As", "1b", 0.2201, 0.5, 0.8029], ["As", "1b", 0.7196, 0.5, 0.0515]], "relaxed_in": "r²SCAN", "before_relaxation": {"source": "a calculated one from the Open Quantum Materials Database", "space_group": "Pm", "cell": {"a": 6.491, "b": 3.847, "c": 7.411, "beta": 90.89}, "sites": [["Hf", "1a", 0, 0, 0], ["Zr", "1b", 0.4439, 0.5, 0.5123], ["Ti", "1b", 0.9312, 0.5, 0.3813], ["Ni", "1a", 0.0959, 0, 0.6357], ["Ni", "1b", 0.8499, 0.5, 0.7468], ["Pd", "1a", 0.6263, 0, 0.2534], ["Pd", "1b", 0.3209, 0.5, 0.127], ["As", "1a", 0.2035, 0, 0.3317], ["As", "1a", 0.7296, 0, 0.5925], ["As", "1b", 0.2241, 0.5, 0.8036], ["As", "1b", 0.717, 0.5, 0.0521]]}}, "notes_on_the_results": {"notes": ["Through its 5 As, Hf shares edges with 2 Hf, 2 Ti, 3 Ni and 3 Pd, and corners with 4 Zr, 3 Ni and 5 Pd. Through its 5 As, Zr shares edges with 2 Zr, 2 Ti, 3 Ni and 3 Pd, and corners with 4 Hf, 4 Ti, 5 Ni and 3 Pd. Through its 5 As, Ti shares edges with 2 Hf, 2 Zr, 2 Ti, 3 Ni and 3 Pd, and corners with 4 Zr, 3 Ni and 5 Pd. Through its 4 As, Ni1 shares edges with 1 Hf, 2 Zr, 2 Ti and 2 Ni, and corners with 3 Hf, 2 Zr, 2 Ni (Ni–As–Ni 105°) and 6 Pd. Through its 4 As, Ni2 shares edges with 2 Hf, 1 Zr, 1 Ti and 2 Ni, and corners with 3 Zr, 3 Ti, 2 Ni (Ni–As–Ni 109°) and 6 Pd. Through its 4 As, Pd1 shares edges with 1 Hf, 2 Zr, 2 Ti and 2 Pd, and corners with 3 Hf, 2 Ti, 6 Ni and 2 Pd (Pd–As–Pd 100°). Through its 4 As, Pd2 shares edges with 2 Hf, 1 Zr, 1 Ti and 2 Pd, and corners with 2 Hf, 3 Zr, 3 Ti, 6 Ni and 2 Pd (Pd–As–Pd 97°).", "No lower state came from starting with parallel or opposed spins.", "It has no gap, as the valence and conduction bands overlap, by at least 0.30 eV.", "With spin–orbit coupling it has no gap, as the valence and conduction bands overlap by at least 0.28 eV. Without it there is none, as they overlap by at least 0.30 eV. The two overlaps come from different k-points, so a change in them needn't all be the coupling's."]}, "run_times": {"relaxation_and_ground_state": ["The learned potential PET-OMat, first guess at the structure, which DFT may not use (11 atoms): 8 s on 4 vCPUs (AMD EPYC).", "r²SCAN single point, 3 runs (11 atoms): from 36 s (192 k-points, light settings) to 70 s (48 k-points, spin-polarised) on 4 vCPUs (Intel Xeon), summing to 2.5 min.", "r²SCAN single point, 8 runs: from 11 s (11 atoms, 192 k-points, spin-polarised, light settings) to 78 s (22 atoms, 96 k-points, spin-polarised, light settings) on 16 vCPUs, summing to 5.5 min.", "r²SCAN relaxation (11 atoms, 210 k-points, 6 steps): 45 s on 16 vCPUs (Intel Xeon).", "r²SCAN single point with band energies, 3 runs (11 atoms, 240 k-points): from 9 s (bands at 30 k-points) to 43 s (bands at 1,107 k-points) on 16 vCPUs (AMD EPYC), summing to 74 s.", "r²SCAN single point with density of states (11 atoms, 96 k-points, 768-point k-mesh for the density of states): 14 s on 16 vCPUs (AMD EPYC).", "r²SCAN+SOC single point with density of states (11 atoms, 96 k-points, 768-point k-mesh for the density of states): 51 s on 16 vCPUs (AMD EPYC).", "r²SCAN+SOC single point with band energies (11 atoms, 96 k-points, bands at 15 k-points): 32 s on 16 vCPUs (AMD EPYC).", "Together these used 2.6 vCPU-hours."]}}